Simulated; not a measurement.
{"title": "The residual resistivity of TaN (rock salt) with Cl on sites of N, 12.0 for each 100 of all its sites, which is 24% of its N sites", "composition, at.%": {"Ta": 50.0, "N": 38.0, "Cl": 12.0}, "the perfect crystal": "TaN (rock salt), Fm-3m (225)", "series": ["The residual resistivity of TaN (rock salt) with Cl on sites of N", "The residual resistivity of TaN (rock salt) with defects, about 12 for each 100 of all the crystal's sites", "The residual resistivity of nitrides with Cl on sites of N, about 12 for each 100 of all the crystal's sites"], "method": "The Kubo–Greenwood formula, summed by our own script on the levels and velocities of plane-wave PAW DFT in VASP 6.6.1, in r²SCAN, PBEsol and LDA, all on structures that PBEsol relaxed at 520 eV on 2×2×2 k-points. Each method has one self-consistent run on each cell, on 8 other inequivalent k-points, at 400 eV, with a Gaussian smearing of 0.1 eV and the PBE PAW datasets N, Cl and Ta. The runs have no spin, and no moments were tried. A periodic cell conducts perfectly by itself, so each one's conductivity, as a mean over directions, was summed with an added scattering rate η of 0.1 to 0.5 eV (a Lorentzian's half width), and fitted to 1/(ρ + aη) + cη. The result is the cells' mean ρ, and the extrapolation is our own. The atoms are at rest, so it leaves out phonons, as well as grain boundaries, surfaces, spin–orbit coupling and localisation beyond the cell.", "structures found by": "Three supercells of different shapes each had 104 Ta and 104 N sites. In each, 25 random N atoms were replaced by Cl. Each cell was shaken and relaxed on the learned potential PET-MAD, and PBEsol then relaxed its atoms and its cell. The disorder is frozen in, and wasn't annealed. We didn't calculate whether the crystal would hold so much, or would hold it in this form, so a real film may instead have other defects, clusters or a second phase.", "our tests": "We compared about 680 of our results with about 3 defects for each 100 sites, in PBEsol, with the dilute limit by another method and program, which they needn't match exactly. In hosts with ample carriers, about 530 defects with no spin gave a median of 0.99 times that limit, with four fifths between 0.78 and 1.22 times, and all between 0.3 and 2.5. Another 70 weak scatterers, whose limit is under 5 µΩ·cm, gave 0.8 to 2.3 times, and 34 that were run with spin 0.2 to 1.9. In semimetals and other hosts with few carriers, 46 gave 0.1 to 3.3 times. That leaves out the cases that we call unresolved and ten whose guests lay in another place, and no larger amount was compared. The functionals share these errors, so their spread is no bound on them.", "lab check": "This method narrowly passed its lab check on crystals. r²SCAN (or PBEsol, for three with moments) was off by a factor of 1.32 on average, where our limit for passing is 1.35, against the measured residual resistivities of 21 crystals with 2 to 26% of vacancies or solutes. It gave 0.6 to 1.3 times the measured value, but 3.5 times for one nitride whose perfect crystal is unstable. It put in the right order all ten pairs that differ only in amount, and whose measured values differ by over 20%. None had interstitials or exchanged atoms, and none was of NiAl, TiN, Ru, Mo, Rh or Ir.", "doubts": ["Some of these results are doubtful; see the notes after them."], "results": {"r²SCAN": {"the residual resistivity, in µΩ·cm": 278, "the same from each cell alone, µΩ·cm": [256, 289, 289], "the same from η of 0.2 to 0.6 eV, µΩ·cm": 275, "states at the Fermi level, per eV and atom": 0.32, "the perfect crystal's states there": 0.33}, "PBEsol": {"the residual resistivity, in µΩ·cm": 252, "the same from each cell alone, µΩ·cm": [232, 261, 263], "the same from η of 0.2 to 0.6 eV, µΩ·cm": 248, "states at the Fermi level, per eV and atom": 0.35, "the perfect crystal's states there": 0.34}, "LDA": {"the residual resistivity, in µΩ·cm": 250, "the same from each cell alone, µΩ·cm": [231, 259, 261], "the same from η of 0.2 to 0.6 eV, µΩ·cm": 247, "states at the Fermi level, per eV and atom": 0.36, "the perfect crystal's states there": 0.34}}, "the methods' range, as % of their mean": 11, "the resistivity over the number of defects for each 100 of all the sites, µΩ·cm": {"r²SCAN": 23, "PBEsol": 21, "LDA": 21}, "each element's rough share of the states at the Fermi level within the atoms' spheres, in r²SCAN, %": {"Ta": 89, "N": 9, "Cl": 2}, "the relaxed cells, in PBEsol": {"density, g/cm³": 12.8, "the perfect crystal's density, g/cm³": 15.4, "swelling over the perfect crystal with as many sites, % by volume (unsure by 0.5 points or more)": 23.5, "the largest principal strain of any cell against the perfect crystal, at equal volumes, % (unsure by up to 2 points)": 15.7, "rms move of the atoms from their sites, Å": 0.83, "shortest and typical distance from an atom of the first element to the nearest of the second, Å": {"Cl–Cl": [2.67, 2.93], "Cl–N": [2.54, 2.87], "Cl–Ta": [2.36, 2.49], "N–N": [2.52, 2.87], "N–Ta": [1.94, 2.09], "Ta–Ta": [2.54, 2.76]}}, "the first cell": {"vectors, Å": [[10.836, 7.825, 0.156], [-6.666, 10.54, -6.456], [-4.396, 8.199, 11.068]], "atoms, Å": [["N", -2.23, 6.03, 0.22], ["N", -4.79, 13.88, -4.16], ["N", 4.24, 5.42, 2.33], ["N", -0.24, 5.0, 2.41], ["N", 1.84, 12.91, -1.29], ["N", 4.12, 15.1, -1.89], ["N", -0.07, 7.98, 0.02], ["N", 2.11, 10.31, 0.04], ["N", 4.3, 13.7, 0.54], ["N", -4.34, 8.33, 0.0], ["N", 2.18, 7.74, 2.36], ["N", -2.17, 8.26, 2.34], ["N", -4.66, 16.16, -1.92], ["N", -2.23, 18.02, -1.99], ["N", -2.3, 6.16, 4.53], ["N", -2.01, 12.2, -2.96], ["N", -0.23, 15.9, -1.87], ["N", 2.24, 17.28, -1.97], ["N", -6.48, 12.71, -1.88], ["N", -2.21, 11.04, -0.12], ["N", 4.28, 18.03, 0.14], ["N", 0.07, 10.26, 2.28], ["N", 2.14, 13.77, 2.47], ["N", 4.21, 16.32, 2.53], ["N", -4.18, 10.88, 2.56], ["N", -0.03, 7.77, 4.73], ["N", 4.3, 13.97, 4.71], ["N", -4.38, 8.79, 4.6], ["N", 6.43, 13.95, 6.78], ["N", -2.29, 15.98, 0.22], ["N", 0.0, 18.08, 0.21], ["N", 2.2, 20.39, 0.28], ["N", -6.75, 15.98, 0.16], ["N", -0.09, 16.08, 2.56], ["N", -6.76, 12.7, 2.15], ["N", -2.35, 11.01, 4.97], ["N", -0.07, 14.09, 4.82], ["N", 2.09, 16.48, 4.76], ["N", 4.25, 18.54, 4.6], ["N", -4.29, 13.51, 4.66], ["N", 1.99, 13.94, 6.83], ["N", 4.15, 17.01, 6.91], ["N", -4.44, 10.59, 6.96], ["N", -6.75, 17.94, 2.44], ["N", 1.82, 10.76, 9.07], ["N", 4.2, 13.83, 9.05], ["N", 6.4, 15.85, 9.1], ["N", -4.36, 15.1, 2.26], ["N", 0.16, 20.32, 2.3], ["N", -9.02, 15.7, 2.33], ["N", -2.29, 15.87, 4.61], ["N", 0.06, 18.38, 4.71], ["N", 2.04, 20.89, 4.27], ["N", -6.53, 15.37, 4.59], ["N", -2.34, 13.9, 6.84], ["N", -0.08, 16.1, 6.84], ["N", 2.13, 19.07, 6.99], ["N", -6.71, 13.53, 6.75], ["N", -2.31, 11.5, 9.15], ["N", -0.24, 13.95, 9.03], ["N", 1.94, 16.09, 8.96], ["N", -2.2, 3.59, -2.09], ["N", -0.08, 5.72, -1.95], ["N", 8.32, 7.84, -0.05], ["N", -4.43, 18.09, 4.62], ["N", -2.22, 20.49, 4.46], ["N", -4.53, 15.84, 6.68], ["N", -2.11, 18.54, 6.83], ["N", -0.12, 20.95, 6.51], ["N", -4.49, 7.35, -4.39], ["N", 2.0, 7.7, -2.06], ["N", 4.43, 11.09, -2.11], ["N", -2.32, 8.2, -2.15], ["N", 2.15, 5.85, 0.13], ["N", 4.16, 7.72, 0.09], ["N", 0.18, 12.1, -4.6], ["N", 2.07, 15.02, -4.42], ["N", -6.7, 10.84, -4.39], ["N", 0.24, 10.32, -2.09], ["Cl", 7.97, 8.62, 2.73], ["Cl", 8.49, 11.3, 2.45], ["Cl", -4.42, 10.32, -2.16], ["Cl", 4.03, 11.37, 2.83], ["Cl", 6.31, 12.86, 2.79], ["Cl", 6.6, 11.27, 4.97], ["Cl", 0.09, 12.59, 0.76], ["Cl", 1.85, 15.73, 0.29], ["Cl", -4.57, 12.84, 0.18], ["Cl", 1.83, 11.72, 4.66], ["Cl", 2.94, 9.48, 6.05], ["Cl", 5.04, 11.46, 7.31], ["Cl", -2.25, 9.0, 7.23], ["Cl", -2.22, 12.86, 2.32], ["Cl", 2.07, 18.38, 2.41], ["Cl", 0.22, 10.03, 6.67], ["Cl", -2.61, 19.43, 2.1], ["Cl", -6.7, 20.29, 4.51], ["Cl", -0.32, 14.5, -6.07], ["Cl", -0.5, 3.47, 0.14], ["Cl", -0.51, 22.87, 4.31], ["Cl", -9.33, 19.82, 4.55], ["Cl", 6.31, 13.08, -2.22], ["Cl", 6.36, 11.52, 0.23], ["Cl", -2.95, 10.09, -4.45], ["Ta", 1.88, 18.1, 8.9], ["Ta", 10.34, 7.98, 0.07], ["Ta", 2.08, 3.68, 0.2], ["Ta", 4.29, 5.5, 0.14], ["Ta", 6.26, 7.82, 0.07], ["Ta", 8.32, 9.91, -0.41], ["Ta", -4.21, 18.14, 6.79], ["Ta", 2.22, 12.91, -4.51], ["Ta", 4.25, 14.88, -3.9], ["Ta", -2.15, 5.76, -1.95], ["Ta", -0.06, 8.06, -2.23], ["Ta", 2.3, 10.86, -2.2], ["Ta", 3.92, 12.99, -1.5], ["Ta", -0.09, 5.88, 0.42], ["Ta", 2.1, 8.05, 0.13], ["Ta", 4.21, 9.96, -0.2], ["Ta", 6.46, 14.1, 0.6], ["Ta", -0.09, 2.48, 2.47], ["Ta", 1.88, 5.62, 2.29], ["Ta", 4.4, 7.58, 2.27], ["Ta", 6.04, 9.82, 2.07], ["Ta", -5.2, 9.34, -5.14], ["Ta", -2.66, 13.85, -3.93], ["Ta", -0.14, 15.67, -3.98], ["Ta", 2.66, 17.08, -4.04], ["Ta", -4.41, 7.7, -2.14], ["Ta", -1.85, 10.3, -2.13], ["Ta", 0.08, 12.56, -2.64], ["Ta", 1.84, 15.03, -2.18], ["Ta", 4.0, 18.51, -2.07], ["Ta", -2.22, 8.17, 0.01], ["Ta", -0.05, 10.09, 0.06], ["Ta", 2.55, 12.37, 0.63], ["Ta", 4.46, 15.82, 0.0], ["Ta", -2.13, 6.26, 2.39], ["Ta", 0.03, 8.1, 2.63], ["Ta", 2.22, 9.81, 2.22], ["Ta", 4.21, 14.22, 2.62], ["Ta", -0.23, 5.63, 4.39], ["Ta", 2.14, 7.71, 4.54], ["Ta", 4.76, 9.52, 4.35], ["Ta", 6.41, 14.41, 4.81], ["Ta", -4.86, 14.07, -2.06], ["Ta", -2.45, 15.87, -1.96], ["Ta", 0.05, 17.97, -2.02], ["Ta", 2.23, 20.71, -1.8], ["Ta", -4.36, 10.36, 0.34], ["Ta", -2.51, 12.96, -1.15], ["Ta", -0.74, 14.64, -0.29], ["Ta", 2.12, 18.33, -0.13], ["Ta", -4.41, 8.51, 2.41], ["Ta", -2.08, 10.25, 1.99], ["Ta", 0.07, 13.99, 2.76], ["Ta", 2.05, 15.94, 2.74], ["Ta", -6.27, 10.66, 2.21], ["Ta", -2.2, 8.41, 4.52], ["Ta", -0.5, 10.73, 4.26], ["Ta", 2.14, 14.16, 4.67], ["Ta", 4.27, 16.27, 4.82], ["Ta", -2.32, 5.61, 6.7], ["Ta", -0.14, 7.46, 6.81], ["Ta", 1.92, 11.82, 7.24], ["Ta", 4.19, 13.83, 6.83], ["Ta", -6.93, 13.96, 0.01], ["Ta", -4.47, 16.09, 0.32], ["Ta", -2.18, 18.09, 0.16], ["Ta", 0.06, 20.18, 0.29], ["Ta", -4.71, 13.06, 2.67], ["Ta", -2.3, 16.02, 2.36], ["Ta", -0.44, 18.17, 2.4], ["Ta", 2.09, 21.45, 2.17], ["Ta", -4.43, 11.1, 4.84], ["Ta", -2.04, 13.22, 4.8], ["Ta", -0.17, 16.25, 4.72], ["Ta", 2.22, 18.81, 4.97], ["Ta", -4.69, 8.39, 6.83], ["Ta", -2.37, 11.68, 7.02], ["Ta", -0.17, 13.69, 6.9], ["Ta", 2.18, 16.08, 6.82], ["Ta", 4.33, 19.16, 7.05], ["Ta", -9.0, 17.88, 2.83], ["Ta", -0.19, 11.76, 9.11], ["Ta", 1.89, 14.01, 8.98], ["Ta", 4.19, 15.95, 8.86], ["Ta", -6.53, 15.73, 2.34], ["Ta", -4.59, 18.01, 2.44], ["Ta", -3.0, 22.33, 2.8], ["Ta", 6.38, 13.78, 8.79], ["Ta", -6.62, 13.12, 4.47], ["Ta", -4.42, 15.87, 4.33], ["Ta", -2.19, 18.2, 4.71], ["Ta", -0.17, 20.39, 4.32], ["Ta", -4.5, 13.59, 6.73], ["Ta", -2.33, 16.14, 6.81], ["Ta", 0.01, 18.31, 6.99], ["Ta", 1.94, 21.12, 6.42], ["Ta", -4.48, 11.66, 8.76], ["Ta", -2.37, 13.72, 9.04], ["Ta", -0.32, 16.17, 8.97], ["Ta", -8.64, 15.41, 4.41], ["Ta", -6.57, 17.58, 4.46], ["Ta", -4.25, 20.23, 4.44], ["Ta", -2.84, 24.47, 4.73], ["Ta", -6.73, 15.61, 6.86]]}, "notes_on_the_results": {"doubts": ["Even with no defects, the shaken crystal's atoms ended 0.14 Å (rms) from the sites that another functional gave, so the host is unstable, or its structure depends on the functional. Its own distortion is in these values and in the perfect crystal's.", "In a test in PBEsol, a small cell of this perfect crystal distorted by itself, so part of the value may come from the host's own distortion. ", "In the relaxation up to 65% of a cell's atoms on sites moved by over 0.6 Å, so the lattice has partly rebuilt itself, and the name says only how it began.", "A cell changed its shape by 16%, which a film's surroundings might not allow.", "A relaxation stopped early, with forces of up to 0.24 eV/Å and pressures of up to 0.2 GPa."]}, "run_times": ["relaxations with the learned potential PET-MAD, and not DFT, 4 runs (208 atoms): 121 to 351 s each on 4 vCPUs (AMD EPYC, Intel Xeon).", "PBEsol relaxation, in VASP, 13 runs (208 atoms): 1,986 to 6,910 s each on 32 vCPUs (AMD EPYC, Intel Xeon).", "r²SCAN single point with optical matrix elements, in VASP, 6 runs (208 atoms): 1,016 to 2,711 s each on 32 vCPUs (AMD EPYC, Intel Xeon).", "PBEsol single point with optical matrix elements, in VASP, 6 runs (208 atoms): 845 to 2,237 s each on 32 vCPUs (AMD EPYC, Intel Xeon).", "LDA single point with optical matrix elements, in VASP, 6 runs (208 atoms): 778 to 1,959 s each on 32 vCPUs (AMD EPYC, Intel Xeon)."]}